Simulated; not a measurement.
{"formula": "RbVF4", "space_group": "Cmmm", "property": "band gap", "method": {"name": "HSE06, without phonons or spin–orbit coupling", "program": "dft", "known_error": "In our tests on 44 magnetic insulators of 3d metals, HSE06 missed the measured gap, mostly an edge of absorption, by 0.7 eV on average, and was usually too wide."}, "notes": ["Whether the gap is direct is judged in the zone of the magnetic cell, which is twice as large as the crystal's primitive cell and folds its bands.", "Excitations within a partly filled d shell can absorb light far below this gap.", "The remaining notes are on the crystal's structure and ground state.", "r²SCAN+U can choose the wrong magnetic order, or give one to a crystal that really has none.", "With a U, an order of the d orbitals can distort a crystal far more than it really does."], "structure": {"cell": {"a": 5.5, "b": 5.529, "c": 6.426}, "sites": [["Rb", "2a", 0, 0, 0], ["V", "2c", 0.5, 0, 0.5], ["F", "4f", 0.25, 0.25, 0.5], ["F", "4l", 0, 0.5, 0.2054]], "relaxed_in": "r²SCAN+U (U = 1 eV on V)", "starting_structure": "a calculated one from the Materials Cloud three-dimensional crystals database, as copied in the data set Massive Atomic Diversity"}, "values": {"band_gap_eV": 3.57, "gap_type": "indirect, but nearly direct", "least_direct_gap_eV": 3.59, "sizes_of_the_largest_moments_within_atomic_spheres_μB": {"V": 1.51}}, "ground_state": {"method": "r²SCAN+U", "program": "dft", "energy_above_hull_meV_per_atom": 28, "band_gap_eV": 1.72, "magnetic_order": "antiferromagnetic"}, "notes_on_the_results": {"notes": ["The remaining notes are on the crystal's structure and ground state.", "The crystal's structure is within 0.1 Å of space group P4/mmm.", "The crystal's relaxation began in space group P4/mmm with 6 atoms in the primitive cell, and didn't keep that symmetry.", "The crystal lies 28 meV per atom above another structure of this formula, one built by analogy with a form of RbMnF₄, in space group Pbcm."]}, "run_times": {"this_property": ["HSE06 single point with band energies (12 atoms, 32 k-points, bands at 3 k-points, spin-polarised): 29 s on 16 vCPUs (AMD EPYC)."]}}